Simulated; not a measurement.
{"formula": "CaCO3·H2O", "space_group": "P3_1", "property": "Bader charges", "method": {"name": "r²SCAN+rVV10, with Bader's analysis of the density", "program": "our DFT code", "known_error": "In our tests on over 100 crystals, our DFT code's and VASP's mean charges of an element differed by 0.01 e in the median, and by about 0.3 e at most, in perchlorates, where our DFT code's match a calculation with all the electrons."}, "notes": ["Sites are numbered by element in the order of the structure's list, and are given only where an element's atoms differ by 0.05 e or more.", "A Bader charge is not an oxidation state: in a salt it's usually smaller, and in an alloy it also counts how the atoms share the space.", "Our own script averages the atoms' charges, and gives any maximum of the density on a bond between two like atoms of a non-metal or metalloid to those atoms.", "The remaining notes are on the crystal's structure and ground state.", "The gap in r²SCAN+rVV10 is typically 20 to 30% too narrow, by our tests."], "values": {"mean_charges_e": {"Ca": 1.65, "H": 0.64, "C": 2.36, "O": -1.32}, "charges_of_unlike_sites_e": {"O1": -1.34, "O2": -1.33, "O3": -1.33, "O4": -1.29, "O5": -1.33, "O6": -1.33, "O7": -1.29, "O8": -1.34, "O9": -1.33, "O10": -1.33, "O11": -1.28, "O12": -1.34}, "mean_basin_volumes_Å3": {"Ca": 11.5, "H": 1.7, "C": 2.8, "O": 15.1}}, "structure": {"cell": {"a": 10.423, "c": 7.481}, "sites": [["Ca", "3a", 0.0906, 0.1838, 0], ["Ca", "3a", 0.1493, 0.573, 0.3459], ["Ca", "3a", 0.4824, 0.2496, 0.3589], ["H", "3a", 0.1248, 0.3394, 0.5941], ["H", "3a", 0.1135, 0.7823, 0.1022], ["H", "3a", 0.3312, 0.1131, 0.9178], ["H", "3a", 0.3307, 0.2112, 0.7607], ["H", "3a", 0.4412, -0.0025, 0.5904], ["H", "3a", 0.464, 0.4568, 0.0993], ["C", "3a", 0.1793, 0.0804, 0.2984], ["C", "3a", 0.2292, 0.7406, 0.7184], ["C", "3a", 0.5684, 0.4136, 0.733], ["O", "3a", 0.0042, 0.0643, 0.5478], ["O", "3a", 0.1183, 0.4188, 0.0838], ["O", "3a", 0.1163, 0.6868, 0.6127], ["O", "3a", 0.1957, 0.7939, 0.1783], ["O", "3a", 0.238, 0.0274, 0.4064], ["O", "3a", 0.2477, 0.2216, 0.268], ["O", "3a", 0.2643, 0.1299, 0.8417], ["O", "3a", 0.2672, 0.6574, 0.7997], ["O", "3a", 0.4457, 0.0868, 0.0962], ["O", "3a", 0.4547, 0.36, 0.627], ["O", "3a", 0.5265, 0.0687, 0.5188], ["O", "3a", 0.6036, 0.3287, 0.815]], "relaxed_in": "r²SCAN+rVV10", "starting_structure": "a measured one from the Crystallography Open Database"}, "ground_state": {"method": "r²SCAN+rVV10", "program": "our DFT code", "energy_above_hull_meV_per_atom": 5, "magnetic_order": "none"}, "run_times": {"this_property": ["Our DFT code, r²SCAN+rVV10 single point with Bader charges (72 atoms, 48 k-points): 49 s on 16 vCPUs (AMD EPYC)."]}}